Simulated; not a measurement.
{"formula": "FeTi3Sb2(PO4)6", "space_group": "R3", "property": "electric field gradients and quadrupole couplings", "method": {"name": "r²SCAN+U (U = 2.5 eV on Fe and 1.4 eV on Ti)", "program": "dft", "known_error": "In our tests on 74 crystals, none a known magnet or with a U, 83 quadrupole couplings lay typically 10% from the measured ones, but small ones can be far off, and in four salts with nearly degenerate d orbitals Fe's Mössbauer splittings were mostly 1.6 to 3 times too large."}, "notes": ["The gradients are for atoms at rest. Vzz is the tensor's principal value of largest size. A coupling is the size of eQVzz/h, for the isotope's tabulated quadrupole moment Q (Stone, IAEA, INDC(NDS)-0833, 2021). A site's number counts its element's sites in the structure's order.", "Spin–orbit coupling is left out, which can move the gradients at and beside Sb. In our tests it moved some heavy elements' by next to nothing, and Bi's in Bi₂Se₃ by over half.", "The gradients are those of the magnetic state, whose order, uneven filling of the orbitals or slight distortion can give a site a gradient or an asymmetry that the structure's symmetry forbids. Where it makes a site's atoms differ, the largest is given. An NQR line leaves out the hyperfine field of that order, which would split it.", "The remaining notes are on the crystal's structure and ground state.", "In our tests on oxides, the gap in r²SCAN with a U missed measured ones by 0.5 eV on average, and was about as often too wide as too narrow.", "r²SCAN+U can choose the wrong magnetic order, or give one to a crystal that really has none."], "caution": "The crystal's structure or ground state is in some doubt; see the notes after the results.", "values": {"sites": {"Fe": {"Vzz_1e21_V_per_m2": -15.7, "asymmetry": 0.0}, "Ti1": {"Vzz_1e21_V_per_m2": -11.1, "asymmetry": 0.0, "isotope": "49Ti", "quadrupole_coupling_size_MHz": 66.3, "highest_NQR_line_MHz": 14.2}, "Ti2": {"Vzz_1e21_V_per_m2": -8.39, "asymmetry": 0.0, "isotope": "49Ti", "quadrupole_coupling_size_MHz": 50.1, "highest_NQR_line_MHz": 10.7}, "Ti3": {"Vzz_1e21_V_per_m2": -0.27, "asymmetry": 0.0, "isotope": "49Ti", "quadrupole_coupling_size_MHz": 1.59, "highest_NQR_line_MHz": 0.341}, "Sb1": {"Vzz_1e21_V_per_m2": -34.7, "asymmetry": 0.0, "Vzz_axis": "along c", "isotope": "121Sb", "quadrupole_coupling_size_MHz": 456, "highest_NQR_line_MHz": 137}, "Sb2": {"Vzz_1e21_V_per_m2": -37.0, "asymmetry": 0.0, "Vzz_axis": "along c", "isotope": "121Sb", "quadrupole_coupling_size_MHz": 486, "highest_NQR_line_MHz": 146}, "P1": {"Vzz_1e21_V_per_m2": 4.57, "asymmetry": 0.42}, "P2": {"Vzz_1e21_V_per_m2": 3.7, "asymmetry": 0.59}, "O1": {"Vzz_1e21_V_per_m2": 8.04, "asymmetry": 0.51, "isotope": "17O", "quadrupole_coupling_size_MHz": 4.98, "highest_NQR_line_MHz": 1.43}, "O2": {"Vzz_1e21_V_per_m2": 9.77, "asymmetry": 0.08, "isotope": "17O", "quadrupole_coupling_size_MHz": 6.05, "highest_NQR_line_MHz": 1.81}, "O3": {"Vzz_1e21_V_per_m2": 8.8, "asymmetry": 0.18, "isotope": "17O", "quadrupole_coupling_size_MHz": 5.45, "highest_NQR_line_MHz": 1.62}, "O4": {"Vzz_1e21_V_per_m2": 9.51, "asymmetry": 0.11, "isotope": "17O", "quadrupole_coupling_size_MHz": 5.89, "highest_NQR_line_MHz": 1.76}, "O5": {"Vzz_1e21_V_per_m2": 9.89, "asymmetry": 0.07, "isotope": "17O", "quadrupole_coupling_size_MHz": 6.12, "highest_NQR_line_MHz": 1.83}, "O6": {"Vzz_1e21_V_per_m2": 8.71, "asymmetry": 0.12, "isotope": "17O", "quadrupole_coupling_size_MHz": 5.39, "highest_NQR_line_MHz": 1.61}, "O7": {"Vzz_1e21_V_per_m2": 10.6, "asymmetry": 0.79, "isotope": "17O", "quadrupole_coupling_size_MHz": 6.57, "highest_NQR_line_MHz": 1.8}, "O8": {"Vzz_1e21_V_per_m2": 9.94, "asymmetry": 0.77, "isotope": "17O", "quadrupole_coupling_size_MHz": 6.15, "highest_NQR_line_MHz": 1.69}}}, "structure": {"cell": {"a": 8.501, "c": 23.184}, "sites": [["Fe", "3a", 0, 0, 0.0158], ["Ti", "3a", 0, 0, 0.2004], ["Ti", "3a", 0, 0, 0.5046], ["Ti", "3a", 0, 0, 0.7006], ["Sb", "3a", 0, 0, 0.3749], ["Sb", "3a", 0, 0, 0.8855], ["P", "9b", 0.036, 0.3728, 0.7631], ["P", "9b", 0.0452, 0.6686, 0.265], ["O", "9b", 0.084, 0.2477, 0.0462], ["O", "9b", 0.0512, 0.2047, 0.749], ["O", "9b", -0.0067, 0.8128, 0.2577], ["O", "9b", 0.1286, 0.4537, 0.8199], ["O", "9b", 0.1665, 0.706, 0.3174], ["O", "9b", 0.1206, 0.6382, 0.2093], ["O", "9b", 0.1885, 0.7207, 0.6086], ["O", "9b", 0.1433, 0.5117, 0.1032]], "relaxed_in": "r²SCAN+U (U = 2.5 eV on Fe and 1.4 eV on Ti)", "starting_structure": "a calculated one from the Materials Project"}, "ground_state": {"method": "r²SCAN+U", "program": "dft", "energy_above_hull_meV_per_atom": 66, "magnetic_order": "ferromagnetic", "kind_of_order_is_decided_in_this_method": false}, "notes_on_the_results": {"notes": ["By Löwdin's projections, Sb1's p orbital along the axis of Vzz holds 0.70 electrons, and the two across it 0.43 each on average; Sb2's p orbital along the axis of Vzz holds 0.78 electrons, and the two across it 0.44 each on average. These counts move charge from anions to cations, so they compare only between sites with like neighbours, and to about 0.03 electron. In our tests such counts followed large changes of a gradient, but not always those of about 10%.", "The remaining notes are on the crystal's structure and ground state.", "The crystal's relaxation moved far from the starting structure.", "The magnetic order is undecided, since the lowest states are too close to rank with confidence.", "The electrons with a U may settle in several states, and this is the lowest that a search found in this cell."]}, "run_times": {"this_property": ["r²SCAN+U single point with electric field gradients (36 atoms, 108 k-points, spin-polarised): 79 s on 16 vCPUs (AMD EPYC).", "r²SCAN+U single point (36 atoms, 108 k-points, spin-polarised): 95 s on 16 vCPUs (AMD EPYC).", "Together these used 46 vCPU-minutes."]}}